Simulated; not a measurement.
{"formula": "K2Ba3Cu2Sb2S10", "space_group": "C2/m", "property": "band gap", "method": {"name": "HSE06, without phonons or spin–orbit coupling, but for the values that name the coupling", "program": "dft", "known_error": "In our tests on 80 compounds of Cu or Ag, HSE06 missed the measured gap by 0.35 eV on average, and was usually too narrow."}, "notes": ["HSE06's band edges were sought on its k-mesh, at points where the ground state's bands lie at or near their edges, and where its own levels pointed to a narrower gap. So a place that symmetry doesn't fix is usually taken from those bands, and is only rough.", "The change that spin–orbit coupling makes to the gap is from HSE06 made self-consistent with it.", "Coordinates of k are in the reciprocal axes of the conventional cell."], "values": {"band_gap_eV": 2.25, "gap_type": "indirect", "valence_top_at": "near k = (1.03, 0.4, −0.47)", "conduction_bottom_at": "near k = (0, 0.62, 0)", "least_direct_gap_eV": 2.31, "least_direct_gap_at": "near k = (0, 0.62, 0)", "band_gap_with_spin_orbit_eV": 2.24, "least_direct_gap_with_spin_orbit_eV": 2.3}, "structure": {"cell": {"a": 15.725, "b": 7.275, "c": 9.195, "beta": 115.26}, "sites": [["K", "4i", 0.2901, 0, 0.0646], ["Ba", "2a", 0, 0, 0], ["Ba", "4i", 0.1668, 0, 0.5083], ["Cu", "4h", 0, 0.2943, 0.5], ["Sb", "4i", 0.4319, 0, 0.7851], ["S", "4i", 0.381, 0, 0.4943], ["S", "8j", 0.066, 0.148, 0.7383], ["S", "8j", 0.172, 0.2542, 0.214]], "relaxed_in": "r²SCAN+rVV10", "starting_structure": "a calculated one from the Open Quantum Materials Database"}, "ground_state": {"method": "r²SCAN+rVV10", "program": "dft", "energy_above_hull_meV_per_atom": 4, "band_gap_eV": 1.45, "band_gap_with_spin_orbit_eV": 1.44, "magnetic_order": "none"}, "run_times": {"this_property": ["HSE06 single point with band energies (19 atoms, 36 k-points, bands at 5 k-points): 37 s on 32 vCPUs (AMD EPYC).", "HSE06 single point with band energies (19 atoms, 12 k-points, bands at 2 k-points): 26 s on 16 vCPUs (AMD EPYC).", "HSE06+SOC single point with band energies (19 atoms, 12 k-points, bands at 2 k-points): 2.1 min on 32 vCPUs (AMD EPYC).", "Together these used 93 vCPU-minutes."]}}